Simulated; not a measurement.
{"formula": "MgTe", "space_group": "P6_3/mmc", "property": "relaxed structure and formation energy", "method": {"name": "r²SCAN+rVV10", "program": "dft"}, "notes": ["A learned potential took the relaxation's first steps, and DFT finished it. No distortion of lower symmetry was looked for, except any that an order of spins or orbitals brings, so the crystal may be unstable against one.", "The values with spin–orbit coupling rest on a further run, with no atom moved. All the others leave it out.", "The hull is built from a list of measured and predicted phases of these elements, in the same method. Most of those were relaxed by a learned potential and then loosely by DFT, which in a few left the potential's cell as it was.", "A label such as Te1 counts that element's sites, in the structure's order.", "A crystal with this formula and space group has been made, but this one began from another, predicted structure, and needn't have the same arrangement of atoms.", "The formation energy is relative to hcp Mg and trigonal Te.", "The gap in r²SCAN+rVV10 is typically 20 to 30% too narrow, by our tests.", "With spin–orbit coupling a gap in r²SCAN+rVV10 is usually too narrow, so it needn't be nearer the real one than the gap without."], "values": {"formation_energy_eV_per_atom": -1.002, "energy_above_hull_meV_per_atom": 27, "cohesive_energy_eV_per_atom": 3.16, "band_gap_eV": 1.44, "gap_is_direct": false, "least_direct_gap_eV": 2.03, "density_g_per_cm3": 4.85, "volume_Å3_per_atom": 26.0, "magnetic_order": "none", "formation_energy_with_spin_orbit_eV_per_atom": -0.993, "band_gap_with_spin_orbit_eV": 1.18, "least_direct_gap_with_spin_orbit_eV": 1.9, "dimensions_of_bonding": 3, "is_polar": false, "nearest_neighbours_Å": {"Mg–Te": 2.96}, "neighbours": {"Mg": "6 Te at 2.96 Å [MgTe₆ octahedron]", "Te1": "6 Mg at 2.96 Å", "Te2": "6 Mg at 2.96 Å"}, "shortest_distances_of_other_pairs_Å": {"Mg–Mg": 3.42}, "lowest_mixture_of_other_formulas": [{"formula": "MgTe2", "space_group": "Pa-3", "share_of_atoms": 0.75, "formation_energy_eV_per_atom": -0.716, "structure_is_from": "the Materials Project"}, {"formula": "Mg", "share_of_atoms": 0.25}], "energy_above_that_mixture_meV_per_atom": -465}, "measured": ["Measured on MgTe (F-43m): band gap 3.6 eV.", "Measured on MgTe (F-43m): band gap 3.67 eV (2 K).", "Measured on MgTe (phase not stated): band gap 3.6 eV.", "Measured on MgTe (zincblende, F-43m): band gap 3.4 eV (direct, low temperature).", "Measured on MgTe (phase not stated): cohesive energy 2.86 eV per atom (heats of formation).", "Measured on MgTe (phase not stated): cohesive energy 132 kcal/mol (four-coordinate structure).", "Measured on MgTe (phase not stated): cohesive energy 132 kcal/mol, or 2.86 eV per atom (four-coordinate structure).", "Measured on MgTe (wurtzite, P63mc): density 3.85 g/cm³.", "Measured on MgTe (β, wurtzite, P63mc): density 3.81 g/cm³.", "Measured on MgTe (wurtzite, P63mc): density 3.86 g/cm³ (calculated (X-ray) density).", "Measured on MgTe (P63mc): formation enthalpy -208 kJ/mol (powder, tabulated experimental enthalpy).", "Measured on MgTe (phase not stated): formation enthalpy -50 kcal/mol, or -1.08 eV/atom (298 K).", "Measured on MgTe (P63mc): volume 33.00 Å³/atom (diffraction).", "Measured on MgTe (P63mc): volume 32.42 Å³/atom (diffraction)."], "structure": {"cell": {"a": 4.192, "c": 13.668}, "sites": [["Mg", "4f", "1/3", "2/3", 0.6247], ["Te", "2a", 0, 0, 0], ["Te", "2c", "1/3", "2/3", 0.25]], "relaxed_in": "r²SCAN+rVV10", "before_relaxation": {"source": "a calculated one from the Open Quantum Materials Database", "space_group": "P6_3/mmc", "cell": {"a": 4.225, "c": 13.749}, "sites": [["Mg", "4f", "1/3", "2/3", 0.625], ["Te", "2a", 0, 0, 0], ["Te", "2c", "1/3", "2/3", 0.25]]}}, "notes_on_the_results": {"notes": ["Through its 6 Te, Mg shares a face with 1 Mg, edges with 9 Mg, and corners with 9 Mg (Mg–Te–Mg 132 to 180°).", "The crystal lies 27 meV per atom above another structure of this formula, a measured one (COD 1538744) in space group P6_3mc. That structure has a formation energy of −1.029 eV per atom and 33.2 Å³ per atom, and is listed with 4 atoms in its primitive cell. On its own mesh of k-points, that structure's gap is 3.2 eV in r²SCAN+rVV10.", "No moments survive from a start with parallel spins.", "The band gap is indirect, from Γ to M. The least direct gap lies at M."], "on_the_method": {"known_error": "On compounds with a large volume per atom in our tests, it missed measured formation enthalpies by 0.06 eV per atom and volumes by 1.7% on average. Its competing phases and elements may have used any of our builds. Put on one zero, their energies agreed within 0.13 meV per atom in nine of ten, but about one magnetic run in fifty ended in another state."}}, "run_times": {"relaxation_and_ground_state": ["The learned potential PET-MAD, first guess at the structure, which DFT may not use (8 atoms): 12 s on 4 vCPUs (AMD EPYC).", "r²SCAN+rVV10 single point, 3 runs (8 atoms): from 5 s (50 k-points) to 10 s (72 k-points, spin-polarised) on 4 vCPUs (AMD EPYC), summing to 23 s.", "r²SCAN+rVV10 relaxation (8 atoms, 72 k-points, 4 steps): 9 s on 4 vCPUs (AMD EPYC).", "r²SCAN+rVV10 single point with band energies, 2 runs (8 atoms, 72 k-points): 8 s (bands at 8 k-points) and 11 s (bands at 47 k-points) on 4 vCPUs (AMD EPYC).", "r²SCAN+rVV10+SOC single point with band energies, 2 runs (8 atoms, 50 k-points): 7 s (bands at 10 k-points) and 10 s (with a search for the band edges over many further k-points) on 16 vCPUs (AMD EPYC).", "Together these used 8.7 vCPU-minutes."]}}